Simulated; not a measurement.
{"formula": "C9H6N12S4Zn4", "space_group": "R3m", "property": "relaxed structure and formation energy", "method": {"name": "r²SCAN+rVV10", "program": "dft", "known_error": "On molecular and organic crystals with hydrogen in our tests, none with a Hubbard U, it put 14 formation energies 0.1 eV per atom below their measured enthalpies, and made volumes 5% too small, on average. Its competing phases and elements may have used any of our builds. Put on one zero, their energies agreed within 0.13 meV per atom in nine of ten, but about one magnetic run in fifty ended in another state."}, "notes": ["The hull is built from a list of measured and predicted phases of these elements, in the same method. Most of those were relaxed by a learned potential and then loosely by DFT, which in a few left the potential's cell as it was.", "An organic compound can lie far above the hull and still keep, since its bonds change only over high barriers.", "The groups are judged by their atoms' distances, and leave out bonds to metals.", "A label such as Zn1 counts that element's sites, in the structure's order.", "The formation energy is relative to hcp Zn, graphite, N₂ molecules, H₂ molecules and orthorhombic S₈.", "Our list of phases has no other structure of this formula, so none was compared.", "The gap in r²SCAN+rVV10 is typically 20 to 30% too narrow, by our tests."], "structure": {"cell": {"a": 13.964, "c": 8.089}, "sites": [["Zn", "3a", 0, 0, 0], ["Zn", "9b", 0.0812, 0.9188, 0.4363], ["C", "9b", 0.1228, 0.8772, 0.8883], ["C", "18c", 0.1113, 0.3744, 0.2948], ["N", "9b", 0.0763, 0.9237, 0.9304], ["N", "9b", 0.1561, 0.8439, 0.3381], ["N", "18c", 0.1856, 0.4692, 0.2292], ["H", "18c", 0.0257, 0.3508, 0.3121], ["S", "3a", 0, 0, 0.2904], ["S", "9b", 0.1862, 0.8138, 0.8251]], "relaxed_in": "r²SCAN+rVV10", "before_relaxation": {"source": "a measured one from the Crystallography Open Database", "space_group": "R3m", "cell": {"a": 13.995, "c": 8.425}, "sites": [["Zn", "3a", 0, 0, 0], ["Zn", "9b", 0.0821, 0.9179, 0.4211], ["C", "9b", 0.1214, 0.8786, 0.8838], ["C", "18c", 0.1127, 0.3762, 0.2798], ["N", "9b", 0.0765, 0.9235, 0.9281], ["N", "9b", 0.1573, 0.8427, 0.3245], ["N", "18c", 0.1854, 0.4694, 0.2126], ["H", "18c", 0.039, 0.3554, 0.2947], ["S", "3a", 0, 0, 0.2799], ["S", "9b", 0.1844, 0.8156, 0.8176]]}}, "values": {"formation_energy_eV_per_atom": -0.114, "energy_above_hull_meV_per_atom": 216, "cohesive_energy_eV_per_atom": 4.68, "band_gap_eV": 3.95, "gap_is_direct": true, "least_direct_gap_eV": 3.95, "density_g_per_cm3": 2.45, "volume_Å3_per_atom": 13.01, "magnetic_order": "none", "covalent_groups_of_non_metals_per_formula_unit": {"CNS": 3, "C2H2N3": 3}, "dimensions_of_bonding": 3, "is_polar": true, "nearest_neighbours_Å": {"C–H": 1.08, "C–N": 1.17, "C–S": 1.62, "Zn–N": 1.93, "Zn–S": 2.29}, "neighbours": {"Zn1": "3 N at 1.93 Å and 1 S at 2.35 Å [ZnN₃S tetrahedron]", "Zn2": "3 N (1 at 1.98 and 2 at 2.01 Å) and 1 S at 2.29 Å [ZnN₃S tetrahedron, angles 101 to 125°]", "C1": "1 N at 1.17 Å and 1 S at 1.62 Å (N–C–S 178°)", "C2": "1 H at 1.08 Å and 2 N at 1.32 and 1.35 Å (N–C–N 112°)", "N1": "1 C at 1.17 Å and 1 Zn at 1.93 Å (C–N–Zn 180°)", "N2": "2 C at 1.35 Å (104° apart) and 1 Zn at 1.98 Å", "N3": "1 C at 1.32 Å, 1 N at 1.37 Å (C–N–N 107°) and 1 Zn at 2.01 Å", "H": "1 C at 1.08 Å", "S1": "4 Zn (3 at 2.29 and 1 at 2.35 Å)", "S2": "1 C at 1.62 Å"}, "shortest_distances_of_other_pairs_Å": {"Zn–Zn": 3.4}, "lowest_mixture_of_other_formulas": [{"formula": "C3H6N6", "space_group": "P2_1/c", "share_of_atoms": 0.429, "formation_energy_eV_per_atom": -0.23}, {"formula": "ZnS", "space_group": "F-43m", "share_of_atoms": 0.229, "formation_energy_eV_per_atom": -0.973, "structure_is_from": "the Materials Project"}, {"formula": "N2", "space_group": "P4_2/mnm", "share_of_atoms": 0.171, "formation_energy_eV_per_atom": -0.047, "structure_is_from": "the Materials Project"}, {"formula": "C", "share_of_atoms": 0.171}], "energy_above_that_mixture_meV_per_atom": 216}, "measured": ["Measured at 298 K: a = 13.995 Å and c = 8.425 Å (Park et al., Acta Crystallographica C, 2008; COD 2016801). The relaxed volume is 4.4% smaller. In the measured cell, the relaxed fractional coordinates put every atom but H within 0.10 Å of its measured place, and every H within 0.18 Å. A measured place of H is often rough, above all where it was found with X-rays, which hardly see H and put it too near the atom that it is bonded to. One C atom's nearest N in the measured crystal lies at 1.15 Å, and in the relaxed one those two lie 1.18 Å apart. Either the calculation or the measurement may be at fault, since published coordinates are often much less sure than the cell.", "Measured: volume 13.61 Å³/atom (298 K, diffraction)."], "notes_on_the_results": {"notes": ["DFT reaches this structure both by itself and after a learned potential has taken the relaxation's first steps. No distortion of lower symmetry was looked for, except any that an order of spins or orbitals brings, so the crystal may be unstable against one.", "Through its 3 N and 1 S, each Zn shares corners with 3 Zn (Zn–S–Zn 96 to 121°). That count leaves out C.", "No moments survive from a start with parallel spins.", "The band gap is direct, at Γ."]}, "run_times": {"relaxation_and_ground_state": ["The learned potential PET-MAD, first guess at the structure, which DFT may not use (35 atoms): 15 s on 4 vCPUs (AMD EPYC).", "r²SCAN+rVV10 single point, 3 runs (35 atoms): from 11 s (3×3×3 k-mesh, spin-polarised) to 18 s (5×5×5 k-mesh) on 16 vCPUs, summing to 42 s.", "r²SCAN+rVV10 relaxation, 2 runs (35 atoms, 3×3×3 k-mesh): 19 s (7 steps) and 20 s (9 steps) on 16 vCPUs (AMD EPYC).", "r²SCAN+rVV10 single point with band energies (35 atoms, 3×3×3 k-mesh, bands at 37 k-points): 17 s on 16 vCPUs (AMD EPYC).", "r²SCAN+rVV10 single point with band energies (35 atoms, 3×3×3 k-mesh, bands at 3 k-points): 25 s on 4 vCPUs (AMD EPYC).", "Together these used 29 vCPU-minutes."]}}